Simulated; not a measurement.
{"formula": "FeSiO3", "space_group": "Pbca", "property": "the elastic constants, and the bulk, shear and Young's moduli", "method": {"name": "small strains, starting from the crystal as relaxed in r²SCAN+D3", "program": "our DFT code", "run_in": "r²SCAN+D3", "as_run": ["Our DFT code strained the relaxed crystal, in r²SCAN+D3."], "in_general": "The cell is strained slightly along each independent direction, its atoms are relaxed, and the elastic constants are read from the stresses, in the ground state's own method and magnetic order. The moduli are Hill's means for a dense polycrystal at 0 K. They say how a perfect crystal gives at first, and nothing of when it yields or breaks. Our DFT code, VASP or ABINIT gives the forces and stresses, and our own scripts fit the constants to them. Outside our DFT code they also relax the atoms, and they correct VASP's stress for its cutoff."}, "notes": ["Our DFT code strained the relaxed crystal, in r²SCAN+D3."], "caution": "Some of these results are doubtful; see the notes after them.", "values": {"bulk_modulus_in_GPa": null, "shear_modulus_in_GPa": null, "Young's_modulus_in_GPa": null}, "structure": {"cell": {"a": 5.223, "b": 18.487, "c": 8.997}, "sites": [["Fe", "8c", 0.1315, 0.125, 0.157], ["Fe", "8c", 0.1253, 0.1224, 0.5078], ["Si", "8c", 0.0503, 0.7242, 0.66], ["Si", "8c", 0.2137, 0.0264, 0.8332], ["O", "8c", 0.0395, 0.6887, 0.1581], ["O", "8c", 0.0562, 0.6848, 0.5008], ["O", "8c", 0.0833, 0.5523, 0.7015], ["O", "8c", 0.1809, 0.1945, 0.7341], ["O", "8c", 0.1894, 0.565, 0.9822], ["O", "8c", 0.2155, 0.5616, 0.3318]], "relaxed_in": "r²SCAN+D3", "starting_structure": "a measured one from the Crystallography Open Database"}, "notes_on_the_results": {"notes": ["Stiffness: no reliable result. The energy jumps in a strained cell, as it does where the electrons end in another state, so the stresses give no reliable elastic constants.", "A linear fit to the stresses all the same gives, in GPa, C₁₁ = 189, C₁₂ = 115, C₁₃ = 92.6, C₂₂ = 263, C₂₃ = 161, C₃₃ = 211, C₄₄ = 53.4, C₅₅ = 65.2, C₆₆ = 60.0 (atoms relaxed under strains of about 1%, x along a and y in the plane of a and b). Hill's mean of those gives a bulk modulus of 150 GPa and a shear modulus of 53.9 GPa. These numbers may be far off, and don't count as results."], "on_the_method": {"caveats": ["D3's coefficients change steeply with this crystal's size, which may have given it a false cell, energy, modulus or magnetic order."]}}, "run_times": {"this_calculation": ["Our DFT code, r²SCAN+D3 relaxation in a fixed cell for the elastic constants, 7 runs (80 atoms, 64 k-points, spin-polarised): from 6.9 min (5 steps) to 19 min (8 steps) on 16 vCPUs (AMD EPYC), summing to 1.7 h.", "Our DFT code, r²SCAN+D3 single point for the elastic constants (80 atoms, 64 k-points, spin-polarised): 3.1 min on 16 vCPUs (Intel Xeon).", "Together these used 29 vCPU-hours."]}}